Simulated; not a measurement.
{"formula": "K2Pb(CO3)2", "space_group": "R-3m", "property": "effective masses", "method": {"name": "r²SCAN without spin–orbit coupling or phonons, as the bare bands' conductivity masses, averaged over each edge's carriers at 300 K", "program": "The DFT code and BoltzTraP2 26.3.1", "known_error": "Without spin–orbit coupling, masses in compounds of Tl, Pb, Bi, Po or At can be far off, and in our tests on two lead chalcogenides were about four times the measured ones or more."}, "notes": ["A carrier's mass is the harmonic mean over directions.", "The distance to the next band is the least at one k-point, among the states within 0.1 eV of the edge.", "Spin–orbit coupling on its heavy atoms can change the masses markedly.", "Coordinates of k are in the reciprocal axes of the conventional cell.", "The remaining notes are on the crystal's structure and ground state.", "The gap in r²SCAN is typically 20 to 30% too narrow, by our tests.", "With spin–orbit coupling a gap in r²SCAN is usually too narrow, so it needn't be nearer the real one than the gap without."], "caution": "Some of these results are doubtful; see the notes after them.", "structure": {"cell": {"a": 5.434, "c": 19.517}, "sites": [["K", "6c", 0, 0, 0.2022], ["Pb", "3a", 0, 0, 0], ["C", "6c", 0, 0, 0.4203], ["O", "18h", 0.1371, 0.8629, 0.579]], "relaxed_in": "r²SCAN", "starting_structure": "a calculated one, made by putting other elements into a structure from the Materials Project or the Crystallography Open Database and relaxing it with the learned potential PET-OMat"}, "values": {"electron_mass_mₑ": 0.65, "electron_masses_by_direction_mₑ": {"in the ab plane": 0.54, "along c": 1.1}, "electron_density_of_states_mass_mₑ": 1.4, "effective_density_of_conduction_states_at_300_K_per_cm3": 4.1e+19, "conduction_bottom_at": "zone-boundary point k = (0.5, 0, 0.5)", "distance_to_the_next_conduction_band_eV": 1.94, "hole_mass_mₑ": 2.6, "hole_masses_by_direction_mₑ": {"in the ab plane": 1.8, "along c": 38}, "hole_density_of_states_mass_mₑ": 3.6, "effective_density_of_valence_states_at_300_K_per_cm3": 1.7e+20, "valence_top_at": "Γ", "distance_to_the_next_valence_band_eV": 0.03}, "ground_state": {"method": "r²SCAN", "program": "dft", "energy_above_hull_meV_per_atom": 18, "magnetic_order": "none"}, "notes_on_the_results": {"notes": ["HSE06 puts the valence top near k = (0.35, 0.35, 0), so the holes' masses may differ from these."]}, "run_times": {"this_property": ["r²SCAN single point with band energies (11 atoms, 108 k-points, bands at 40 k-points): 6 s on 4 vCPUs (AMD EPYC).", "r²SCAN single point with band energies, 4 runs (11 atoms, 108 k-points): from 7 s (bands at 180 k-points) to 10 s (bands at 320 k-points) on 16 vCPUs, summing to 32 s.", "BoltzTraP2, band interpolation and Boltzmann transport (11 atoms, 4 bands, 418 irreducible k-points): 4 s on 4 vCPUs (AMD EPYC).", "Together these used 9.2 vCPU-minutes."]}}